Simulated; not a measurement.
{"formula": "AuHg3Br", "space_group": "R-3m", "property": "orbital make-up of the electronic states", "method": {"name": "r²SCAN+rVV10, with Löwdin's projections of the states", "program": "our DFT code", "known_error": "In our tests on 61 crystals, our DFT code and VASP agreed within 0.05 eV on a centre and 1 point on a share nine times in ten, but another choice of orbitals often changes a share by 10 to 60% of itself, and typically moves a centre by 0.1 eV, or by 0.3 for an early metal's d and 0.7 for a metal's p."}, "notes": ["Our DFT code projects the states on free atoms' orbitals, made orthogonal by Löwdin's method, and our own script averages over energy, so counts and shares are approximate.", "A shell's centre is the mean energy of the middle 80% of its filled states, over all its element's atoms, and its marks are the means around their 10% and 90% points. Its count includes its share of the bonds, so a formally empty shell has one too.", "Energies are from the Fermi level, and states are counted down to −12 eV, or −17 for Hg 5d and Br 4p. A shell may have gaps between its marks, so its centre is a mean and needn't be a level. Weight in a distant band can pull a mark far out, and the centre too.", "Densities of states are of both spins, and are converged to about 5%, except beside narrow peaks and in dips. Those at the Fermi level are averaged over about 0.1 eV, so beside a steep edge they take in its tail.", "These states are calculated without spin–orbit coupling, which would split Au 5d, Br 4p and Hg 5d."], "caution": "Some of these results are doubtful; see the notes after them.", "values": {"filled_shells": {"Au 5d": {"electrons_per_atom": 9.7, "centre_eV": -4.52, "lower_mark_eV": -7.3, "upper_mark_eV": -3.4}, "Hg 5d": {"electrons_per_atom": 10.0, "centre_eV": -6.74, "lower_mark_eV": -7.7, "upper_mark_eV": -5.6}, "Br 4p": {"electrons_per_atom": 5.7, "centre_eV": -2.4, "lower_mark_eV": -4.6, "upper_mark_eV": -1.2}}, "states_at_the_fermi_level_per_eV_per_atom": 0.16, "mean_states_per_eV_per_atom_in_ranges_from_the_fermi_level": {"−1.5 to 0 eV": 0.34, "−0.3 to 0 eV": 0.17, "0 to 0.3 eV": 0.16, "0 to 1.5 eV": 0.2}, "shares_at_the_fermi_level_percent": {"Br 4p": 9, "Au 5d": 6, "Hg 5d": 2, "the rest": 83}, "states_at_the_fermi_level_per_eV_per_atom_of_its_element": {"Au 5d": 0.051, "Hg 5d": 0.004, "Br 4p": 0.073}}, "structure": {"cell": {"a": 8.364, "c": 6.871}, "sites": [["Au", "3a", 0, 0, 0], ["Hg", "9d", 0.5, 0, 0.5], ["Br", "3b", 0, 0, 0.5]], "relaxed_in": "r²SCAN+rVV10", "starting_structure": "a calculated one from the Alexandria database"}, "ground_state": {"method": "r²SCAN+rVV10", "program": "our DFT code", "energy_above_hull_meV_per_atom": 75, "magnetic_order": "none"}, "notes_on_the_results": {"notes": ["Within 1.5 eV of the Fermi level the density of states, per eV and atom and averaged over about 0.1 eV, is highest (0.69) at −1.30 eV. Within 1.5 eV of the Fermi level it is lowest (0.13) at +0.55 eV.", "The rest of the states lies in shells that aren't named, such as most elements' outer s, or in no orbital, as between the atoms. At the Fermi level it is so large that the named shells are a poor description. Most metals' empty p shells aren't projected on, so their neighbours' counts and shares take in part of that weight.", "The remaining notes are on the crystal's structure and ground state.", "The crystal's relaxation began in space group C2/m with 10 atoms in the primitive cell, and ended within 0.03 Å of the higher symmetry of space group R-3m.", "Started from a learned potential's guess instead, DFT relaxes the crystal into another form, with space group Imma and 26.93 Å³ per atom, which is 19 meV per atom lower, and which the energy above the hull doesn't count."]}, "run_times": {"this_property": ["Our DFT code, r²SCAN+rVV10 single point with density of states (5 atoms, 7×7×7 k-mesh, 13×13×13 k-mesh for the density of states): 19 s on 16 vCPUs (Intel Xeon)."]}}